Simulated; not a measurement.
{"material": "Cmmm Nb₅B₆(010) on Pm-3m HoRh(110)", "family": "joints between two conductors", "design": {"substrate": "HoRh", "film": "Nb5B6", "fit": 1}, "method": "One abrupt interface between two stoichiometric slabs in vacuum, at 0 K, with the film strained to the substrate. Indices are on the axes of each space group's standard setting. Each crystal was relaxed beforehand in r²SCAN+rVV10 in VASP. The learned potential PET-MAD ranked its faces and endings, and with D3 chose the arrangement, and but for magnetic metals and some other magnets set the film's thinning and inner displacements and each slab's far face, which DFT holds as they are. r²SCAN+rVV10 in our DFT code (PAW, 480 eV, dipole correction) relaxed up to 6 Å on each side of the interface, and the same atoms of each slab alone, for up to three pairs of endings. The values are those of the pair with the highest work of separation less the cost of its two cuts, which is the potential's less what the bare slabs gain in DFT.", "check_against_measurements": {"summary": "The works were compared with published values for 30 pairs. The 6 pairs of solid elements, whose values rest on estimated surface energies, were 0.27 J/m² off (root mean square), but the 24 of a metal on a carbide, nitride or boride, mostly measured as liquid drops and then raised by 28% (the median by which the solid metals' calculated surface energies exceed their liquids' measured surface tensions), were 1.3 J/m² too high on average, and their differences hardly beat predicting none (1.15 against 1.26 J/m²). The work functions of 41 faces, nearly all of elements, were 0.31 eV off, and 0.11 eV too low on average. Works between other compounds, and the distance, are unchecked. About a fifth of the library was added after this comparison: most of its magnets, ordered alloys and semimetals, every crystal of over 24 atoms, and those with Pr, Nd or a noble gas.", "properties": {"work of separation": {"bar": "missed, with an error in a change of 1.18 J/m², against a bar of 0.45 and 1.44 for predicting no change", "least_change_taken_as_resolved": "1.45 J/m²"}, "contact potential": {"bar": "missed, with an error in a change of 0.41 eV, against a bar of 0.30 and 0.82 for predicting no change", "least_change_taken_as_resolved": "0.45 eV"}}}, "known_limit": "Where our DFT code holds a lanthanide's 4f shell in the core, it uses pslibrary's PAW files with an added f projector. That projector was set by agreement with VASP, so a repeat in VASP isn't wholly independent.", "warnings": ["The 4f electrons of Ho are held in the core, as for a trivalent atom, by pslibrary's PAW files with an added f projector that was set by agreement with VASP.", "Nothing tests how far the two crystals would react in time, or whether this interface could be grown. Other faces, endings or oxygen contents can give very different values."], "substrate": {"formula": "HoRh", "space_group": "Pm-3m", "lattice_lengths_A": [3.374, 3.374, 3.374], "face": "(110)", "cells_in_the_ending": 1, "outer_planes_before_relaxing": "HoRh, HoRh at 2.4 Å", "on_the_relaxed_bare_face": "each element's outermost atom lies at a depth of 0.0 Å for Ho and 0.3 Å for Rh", "bare_work_function_eV": 3.74}, "film": {"formula": "Nb5B6", "space_group": "Cmmm", "lattice_lengths_A": [3.152, 22.757, 3.299], "face": "(010)", "cells_in_the_ending": 1, "outer_planes_before_relaxing": "Nb, B at 0.7 Å, B at 1.7 Å, Nb at 2.6 Å", "on_the_relaxed_bare_face": "each element's outermost atom lies at a depth of 0.0 Å for Nb and 0.7 Å for B", "note": "The lattice lengths are the unstrained crystal's, and the bare levels the strained film's.", "bare_work_function_eV": 3.94}, "fit": "3 cells of Nb₅B₆(010) on 2 of HoRh(110), with [001] along [001], in 32.2 Å² and 86 atoms; the film is strained by +2.3% and +0.9% in the plane and −0.6% along its normal", "values": {"work_of_separation_J_per_m2": 3.46, "shortest_distance_across_A": 2.59, "contact_potential_eV": 0.19}, "standard_errors": {"contact_potential_eV": 0.01, "shortest_distance_across_A": 0.01}, "definitions": {"work_of_separation_J_per_m2": "The energy to part the interface into two relaxed slabs, with the film still strained.", "shortest_distance_across_A": "The shortest distance between an atom of the substrate and one of the film.", "contact_potential_eV": "The film's work function less the substrate's, on the bare faces that join.", "standard_errors": "Rough allowances for tied endings, a field in a slab, charge in r²SCAN's bands or a semimetal's gap on the k-mesh. They aren't statistical, and leave out the method's own error."}, "search": ["the learned potential PET-MAD, with D3's dispersion, relaxed 32 placings of 2 pairs of endings, and has a work of separation of 3.59 J/m² for this one", "HoRh ends, before relaxing and in one cell of its face, in HoRh, HoRh at 2.4 Å", "Nb₅B₆ ends, before relaxing and in one cell of its face, in Nb, B at 0.7 Å, B at 1.7 Å, Nb at 2.6 Å", "the potential has no spin, and was given Y in place of Ho"], "other_endings": ["in the same DFT with Nb₅B₆ ending in Nb, B at 0.7 Å, B at 1.8 Å, Nb at 2.5 Å, which ranks 0.01 J/m² behind: contact potential +0.18 eV and work of separation 3.47 J/m², with a bare work function of 3.92 eV for Nb₅B₆ and Nb–Rh nearest across (its joined cell's furthest atom, of B, moved 0.10 Å)", "another pair of endings ties with the first, in this ranking or in the potential's alone, so its values could have come first"], "bonding": "shortest distance across 2.59 Å (Nb–Rh, the film's atom first); contacts within 1.17 times their covalent radii and 0.7 Å of both atoms' shortest: Nb–Rh 6.2 per nm² at 2.59 Å, B–Ho 3.1 per nm² at 3.01 Å, Nb–Ho 6.2 per nm² at 3.06–3.07 Å", "structure": {"cell_A": [[3.374, 0.0, 0.0], [0.0, 9.544, 0.0], [0.0, 0.0, 46.08]], "symbols": "Ho Rh Ho Rh Ho Rh Ho Rh Ho Rh Ho Rh Ho Rh Ho Rh Ho Rh Ho Rh Nb B B Nb Nb B B Nb B B Nb Nb B B Nb Nb B B Nb B B Nb Nb B B Nb Nb B B Nb B B Nb Nb B B Nb Nb B B Nb B B Nb Nb B B Nb Nb B B Nb B B Nb Nb B B Nb Nb B B Nb B B Nb", "substrate_atoms": 20, "positions_from_the_learned_potential_A": [[0.0, 9.54, 6.6], [1.69, 2.38, 6.86], [0.0, 2.38, 9.09], [1.69, 9.54, 9.0], [0.0, 0.0, 11.5], [1.69, 2.39, 11.5], [3.37, 2.41, 13.91], [1.69, 0.0, 13.87], [3.37, 0.0, 16.27], [1.68, 2.38, 16.31], [0.0, 4.77, 6.6], [1.69, 7.15, 6.86], [0.0, 7.16, 9.09], [1.69, 4.77, 9.0], [0.0, 4.77, 11.5], [1.69, 7.16, 11.5], [0.01, 7.14, 13.91], [1.69, 4.77, 13.97], [3.36, 4.78, 16.45], [1.68, 7.17, 16.31], [3.36, 7.96, 39.48], [1.67, 0.0, 38.77], [1.67, 1.6, 37.79], [3.36, 0.0, 37.06], [1.67, 7.96, 35.23], [3.36, 0.0, 34.52], [3.36, 7.96, 33.56], [1.68, 0.0, 32.66], [3.36, 1.59, 31.77], [3.36, 0.0, 30.8], [1.67, 7.96, 30.08], [3.36, 0.0, 28.26], [1.67, 7.96, 27.53], [1.67, 0.0, 26.49], [3.36, 7.96, 25.75], [1.67, 0.0, 23.93], [3.36, 7.95, 23.23], [3.36, 0.0, 22.28], [1.67, 7.95, 21.39], [3.36, 0.01, 20.48], [3.36, 1.59, 19.6], [1.67, 0.0, 18.86], [3.36, 1.59, 39.48], [1.67, 3.18, 38.77], [1.67, 4.78, 37.79], [3.36, 3.18, 37.06], [1.67, 1.6, 35.23], [3.36, 3.19, 34.52], [3.36, 1.59, 33.56], [1.68, 3.19, 32.66], [3.36, 4.78, 31.77], [3.36, 3.18, 30.8], [1.67, 1.59, 30.08], [3.36, 3.19, 28.26], [1.67, 1.59, 27.53], [1.67, 3.18, 26.49], [3.36, 1.6, 25.75], [1.67, 3.19, 23.93], [3.36, 1.6, 23.23], [3.36, 3.19, 22.26], [1.67, 1.6, 21.39], [3.36, 3.19, 20.45], [3.36, 4.78, 19.48], [1.67, 3.11, 18.78], [3.36, 4.77, 39.48], [1.67, 6.37, 38.77], [1.67, 7.96, 37.79], [3.36, 6.37, 37.06], [1.67, 4.78, 35.23], [3.36, 6.37, 34.52], [3.36, 4.78, 33.56], [1.68, 6.37, 32.66], [3.36, 7.96, 31.77], [3.36, 6.36, 30.8], [1.67, 4.78, 30.08], [3.36, 6.37, 28.26], [1.67, 4.78, 27.53], [1.67, 6.37, 26.49], [3.36, 4.78, 25.75], [1.67, 6.37, 23.93], [3.36, 4.78, 23.21], [3.36, 6.36, 22.26], [1.67, 4.78, 21.33], [3.36, 6.36, 20.45], [3.36, 7.96, 19.6], [1.67, 6.45, 18.78]], "relaxed_positions_A": [[0.0, 9.54, 6.6], [1.69, 2.38, 6.86], [0.0, 2.38, 9.09], [1.69, 9.54, 9.0], [0.0, 0.0, 11.5], [1.69, 2.39, 11.5], [3.37, 2.4, 13.88], [1.68, 0.0, 13.86], [3.37, 0.0, 16.25], [1.68, 2.38, 16.2], [0.0, 4.77, 6.6], [1.69, 7.15, 6.86], [0.0, 7.16, 9.09], [1.69, 4.77, 9.0], [0.0, 4.77, 11.5], [1.69, 7.16, 11.5], [-0.0, 7.15, 13.88], [1.68, 4.77, 13.92], [3.37, 4.77, 16.38], [1.68, 7.16, 16.2], [3.36, 7.95, 39.44], [1.68, 0.0, 38.73], [1.68, 1.59, 37.75], [3.36, 0.0, 37.02], [1.68, 7.96, 35.19], [3.36, 0.0, 34.48], [3.37, 7.96, 33.52], [1.68, 0.0, 32.62], [3.37, 1.59, 31.73], [3.36, 0.0, 30.76], [1.68, 7.96, 30.04], [3.36, 0.0, 28.22], [1.68, 7.96, 27.49], [1.68, 0.0, 26.44], [3.36, 7.96, 25.71], [1.68, 0.0, 23.89], [3.36, 7.95, 23.17], [3.36, 0.0, 22.23], [1.68, 7.94, 21.34], [3.36, 0.0, 20.41], [3.36, 1.59, 19.53], [1.68, 0.0, 18.81], [3.36, 1.59, 39.44], [1.68, 3.18, 38.73], [1.68, 4.78, 37.75], [3.36, 3.18, 37.02], [1.68, 1.6, 35.19], [3.36, 3.18, 34.48], [3.37, 1.59, 33.52], [1.68, 3.18, 32.62], [3.37, 4.77, 31.73], [3.36, 3.18, 30.76], [1.68, 1.59, 30.04], [3.36, 3.18, 28.22], [1.68, 1.59, 27.49], [1.68, 3.18, 26.44], [3.36, 1.59, 25.71], [1.68, 3.18, 23.89], [3.36, 1.6, 23.17], [3.36, 3.19, 22.21], [1.68, 1.61, 21.34], [3.36, 3.19, 20.37], [3.36, 4.78, 19.39], [1.68, 3.09, 18.69], [3.36, 4.77, 39.44], [1.68, 6.36, 38.73], [1.68, 7.96, 37.75], [3.36, 6.36, 37.02], [1.68, 4.78, 35.19], [3.36, 6.37, 34.48], [3.37, 4.77, 33.52], [1.68, 6.37, 32.62], [3.37, 7.96, 31.73], [3.36, 6.36, 30.76], [1.68, 4.77, 30.04], [3.36, 6.37, 28.22], [1.68, 4.77, 27.49], [1.68, 6.36, 26.44], [3.36, 4.78, 25.71], [1.68, 6.37, 23.89], [3.36, 4.78, 23.16], [3.36, 6.36, 22.21], [1.68, 4.78, 21.28], [3.36, 6.36, 20.37], [3.36, 7.96, 19.53], [1.68, 6.46, 18.69]], "largest_force_eV_per_A": 0.022}, "run_times": ["structure search with the learned potential PET-MAD and D3 (86 atoms): 114 s on 16 vCPUs (AMD EPYC).", "r²SCAN+rVV10 relaxation of a slab in our DFT code, 5 runs (20 to 86 atoms): 48 to 343 s each on 16 vCPUs (Intel Xeon).", "r²SCAN+rVV10 single point of a slab in our DFT code, 5 runs (20 to 86 atoms): 46 to 308 s each on 16 vCPUs (Intel Xeon)."]}